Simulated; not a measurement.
{"formula": "YGaCl4", "space_group": "C2/c", "property": "spin–orbit splittings at the band edges", "method": {"name": "r²SCAN with spin–orbit coupling", "program": "dft", "known_error": "In our tests on 11 semiconductors with no atom heavier than tellurium, r²SCAN's split-off energies were typically 5% under the measured ones (in Carrier and Wei, arXiv:cond-mat/0403409), while its gaps are usually too narrow, and its spin splittings have had only one test against measurement (Sakano et al., arXiv:1205.3005)."}, "notes": ["The bands, and so the gap, were made self-consistent with spin–orbit coupling, with no atom moved.", "The crystal has an inversion, which with time reversal keeps every level twofold, so no band's spins are split.", "Coordinates of k are in the reciprocal axes of the conventional cell.", "The remaining notes are on the crystal's structure and ground state.", "The gap of a halide in r²SCAN+rVV10 is typically 25 to 35% too narrow, by our tests."], "structure": {"cell": {"a": 15.795, "b": 6.425, "c": 7.034, "beta": 106.92}, "sites": [["Y", "4c", 0.25, 0.25, 0], ["Ga", "4e", 0, 0.2278, 0.25], ["Cl", "8f", 0.0944, 0.0924, 0.9613], ["Cl", "8f", 0.1893, 0.4144, 0.6394]], "relaxed_in": "r²SCAN+rVV10", "starting_structure": "a calculated one from the Alexandria database"}, "values": {"r²SCAN_gap_without_the_coupling_eV": 3.77, "r²SCAN_gap_with_the_coupling_eV": 3.76, "valence_top_at": "Γ", "conduction_bottom_at": "near k = (0.49, 0.5, −0.5)", "valence_spin_splitting_meV": 0, "valence_spin_splitting_coefficient_α_eV_Å": 0, "conduction_spin_splitting_meV": 0, "conduction_spin_splitting_coefficient_α_eV_Å": 0}, "ground_state": {"method": "r²SCAN+rVV10", "program": "dft", "energy_above_hull_meV_per_atom": 80, "magnetic_order": "none"}, "notes_on_the_results": {"notes": ["Without the coupling, neither edge is a threefold level that lies clear of the other bands, so no split-off energy is given."]}, "run_times": {"this_property": ["r²SCAN single point, 2 runs (12 atoms): 8 s (36 k-points) and 21 s (120 k-points) on 4 vCPUs (Intel Xeon).", "r²SCAN single point with band energies, 2 runs (12 atoms, 36 k-points): 9 s (bands at 47 k-points) and 10 s (bands at 85 k-points) on 16 vCPUs (Intel Xeon).", "r²SCAN+SOC single point with band energies (12 atoms, 36 k-points, with a search for the band edges over many further k-points): 23 s on 16 vCPUs (Intel Xeon).", "Together these used 13 vCPU-minutes."]}}